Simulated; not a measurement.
{"formula": "ZrCrRuAl", "space_group": "F-43m", "property": "effective masses", "method": {"name": "r²SCAN without spin–orbit coupling or phonons, as the bare bands' conductivity masses, averaged over each edge's carriers at 300 K", "program": "The DFT code and BoltzTraP2 26.3.1", "known_error": "We have no test on magnets, whose masses depend strongly on the functional."}, "notes": ["The distance to the next band is the least at one k-point, among the states within 0.1 eV of the edge.", "A density-of-states mass is that of one band with both spins which would hold as many carriers.", "Spin–orbit coupling splits a degenerate valence top, and in our tests on nine cubic crystals made the holes' density-of-states mass 1.8 times lighter.", "The moments are held in their order, which a real crystal may have lost at 300 K. Another order, even of nearly the same energy, can halve or double a heavy mass.", "Coordinates of k are in the reciprocal axes of the conventional cell.", "The remaining notes are on the crystal's structure and ground state.", "r²SCAN puts the magnetic metals Cr, Fe and Co too low in energy beside many of their compounds, so one that has been made can seem unstable, most of all where that element is among its competing phases.", "In an intermetallic compound, boride, carbide or silicide of a transition metal, the gap in r²SCAN can be too wide as well as too narrow.", "r²SCAN can choose the wrong magnetic order, or give one to a crystal that really has none."], "caution": "Some of these results are doubtful; see the notes after them.", "structure": {"cell": {"a": 6.313}, "sites": [["Zr", "4a", 0, 0, 0], ["Cr", "4c", 0.25, 0.25, 0.25], ["Ru", "4d", 0.75, 0.75, 0.75], ["Al", "4b", 0.5, 0.5, 0.5]], "relaxed_in": "r²SCAN", "starting_structure": "a calculated one from the Open Quantum Materials Database"}, "values": {"electron_mass_mₑ": 0.4, "electron_density_of_states_mass_mₑ": 2.3, "effective_density_of_conduction_states_at_300_K_per_cm3": 8.9e+19, "conduction_bottom_at": "near k = (0.56, 0, 0)", "distance_to_the_next_conduction_band_of_its_spin_eV": 0.0, "distance_to_the_conduction_bottom_of_the_other_spin_eV": 0.38, "hole_mass_mₑ": 0.22, "hole_density_of_states_mass_mₑ": 0.44, "effective_density_of_valence_states_at_300_K_per_cm3": 7.4e+18, "valence_top_at": "Γ", "distance_to_the_next_valence_band_of_its_spin_eV": 0.0, "distance_to_the_valence_top_of_the_other_spin_eV": 0.59}, "ground_state": {"method": "r²SCAN", "program": "dft", "energy_above_hull_meV_per_atom": 13, "magnetic_order": "ferromagnetic"}, "notes_on_the_results": {"notes": ["Three bands of one spin meet at the valence top, to within 5 meV.", "HSE06 puts the conduction bottom at Γ, so the electrons' masses may differ from these.", "The gap of these bands, 0.31 eV, is well under HSE06's, 0.67, but HSE06 can overstate the gaps of such compounds, so either may be the nearer.", "The real crystal may be a metal, without these band edges.", "A check of the slopes at some points suggests that the interpolation makes the holes about 7% too light."]}, "run_times": {"this_property": ["r²SCAN single point with band energies, 7 runs (4 atoms, 9×9×9 k-mesh, spin-polarised): from 7 s (bands at 1 k-point) to 28 s (bands at 320 k-points) on 4 vCPUs (Intel Xeon), summing to 2.0 min.", "BoltzTraP2, band interpolation and Boltzmann transport (4 atoms, 6 bands, 633 irreducible k-points): 42 s on 4 vCPUs (AMD EPYC).", "Together these used 11 vCPU-minutes."]}}